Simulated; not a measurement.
{"material": "A free film of polar orthorhombic (Pca2₁) ZrO2 with (111) faces, 5 layers of cations thick, at its crystal's own lattice, with 6 × (H2O taken up) on each face of the cell", "series": ["A free film of polar orthorhombic (Pca2₁) ZrO2 with (111) faces, 5 layers of cations thick, at its crystal's own lattice, with both faces ended alike. What changes is the ending.", "A free film of a compound in the phase polar orthorhombic (Pca2₁) with (111) faces, 5 layers of cations thick, at its crystal's own lattice, with 6 × (H2O taken up) on each face of the cell. What changes is the compound.", "A free film of ZrO2 with faces that come from the fluorite cube's {111}, 5 layers of cations thick, at its crystal's own lattice, with 6 × (H2O taken up) on each face of the cell. What changes is the phase and its face.", "A free film of polar orthorhombic (Pca2₁) ZrO2 with (111) faces, 5 layers of cations thick, at its crystal's own lattice, with n × (H2O taken up) on each face of the cell. What changes is the number n."], "method": "Plane-wave PAW DFT in VASP 6.6.1, with static nuclei and a 600 eV cutoff, on a neutral periodic film of Zr20O52H24 with 14 Å of vacuum and a dipole correction. It was cut from the crystal's r²SCAN+rVV10 structure (indexed on a cell of 5.273, 5.062 and 5.085 Å at 90.0°, 90.0° and 90.0°), with a face of 7.175 × 7.310 Å at 60.8°. Energies are on a 1×2 k-mesh that is shifted off Γ. Levels are on a 2×2 one with Γ, which can miss a band's edge, and so are HSE06's energies, as differences from r²SCAN+rVV10's. One-shot HSE06 is HSE06's energy and levels on r²SCAN+rVV10's orbitals, without self-consistency. There is no vibrational energy, substrate or electrode. The learned potential PET-MAD, with an electrostatic term of ours, relaxed 2277 arrangements of a face on 1 cut of the crystal, with the inside held, and then 48 whole films. It also relaxed 1 start made from the forms that like films take at another thickness or strain, in a smaller cell or in a like compound. This film comes from such a start. With steps from PET-MAD, r²SCAN+rVV10 relaxed 7 structures, and this is the lowest that keeps the phase. The others ended +0.13, +0.18, +0.23, +0.23, +0.25 and +0.31 eV from it. No larger cell was searched, and no other phase unless this film or a like one fell into it. Every atom was free, with no symmetry. The other functionals' values are single points on that structure and on its crystal's. By our own marks, a film keeps its phase if at most a twentieth of its middle layers' bonds break, as few are new, and as vectors they lie within 0.35 Å of the crystal's on average. A bond that moves by over 1.2 Å counts as broken.", "known_errors": ["r²SCAN+rVV10's adsorption energies of water, with no vibrations, against 10 heats measured on oxides' powders: 39% off on average (our mark is 25%), and 10 are too large in size; the changes between them are 59% off (mark 50%), and 26 of 33 go the right way. This missed our marks.", "r²SCAN+rVV10's adsorption energies of water and ammonia, with no vibrations, against 6 from thermal desorption off single faces of TiO2 and MgO: 24% off on average (our mark is 25%), and 5 are too large in size; the changes between them are 40% off (mark 50%), and 6 of 6 go the right way. This met our marks.", "r²SCAN+rVV10's surface energies with water, against 7 measured on powders: 62% off on average (our mark is 25%), and 0 are too large in size; the changes between them are 92% off (mark 50%), and 13 of 17 go the right way. This missed our marks.", "The crystals' ionisation energies in HSE06, one-shot or self-consistent, against 9 from photoemission on oxides and GaN: 7% off on average (our mark is 10%), and 3 are too large in size; the changes between them are 71% off (mark 50%), and 24 of 27 go the right way. This missed our marks.", "A search with twice the effort, from another seed, found a lower form, by over 0.02 J/m², in 3 of 34 films with an ending or moved ions that keep their phase. The largest gain was 0.09 J/m², or 8% of their mean surface energy.", "The records give the forms so found, but a film with no such start may have missed as much.", "With hydrogen on the faces, the levels depend on which of several nearly tied arrangements is lowest. In 33 of our first 94 watered films with several forms, those within 0.1 eV of each other differed by over 0.5 eV in the vacuum's step, and by up to 1.9 eV, or 30% of an ionisation energy.", "In PBEsol, Quantum ESPRESSO's energies for each area differ from VASP's by 1.1% on average, in 82 of our bare films.", "On average over the 319 of our bare ZrO2 films that had both, one-shot HSE06 differs from self-consistent HSE06 by 0.2% in the energy for each area, +0.05 eV (+0.6%) in the ionisation energy and +0.12 eV (+2.4%) in the gap."], "doubts": ["Some of these results are doubtful; see the notes after them."], "thickness_at_the_crystal's_density_nm": 1.48, "r²SCAN+rVV10_phase": "Of the 53 bonds that its middle has as cut, it has broken 0, and it has made 0 new. As vectors they lie 0.13 Å from the crystal's. The coordination there is 6.5. So it keeps its phase.", "energies": {"about": "The film's energy over that of its crystal and the gases, for the area of its two faces, so it's their mean. The cell takes up 12 H2O, as free molecules at 0 K.", "excess_energy_J_per_m2": {"r²SCAN+rVV10": -0.721, "r²SCAN": -0.676, "PBEsol": -0.775, "LDA": -1.316, "one-shot HSE06": -0.457}, "the_compound's_usual_phase": "monoclinic (P2₁/c)", "the_film's_energy_over_that_phase's_crystal_and_the_gases_meV_per_cation": {"r²SCAN+rVV10": -171.2, "r²SCAN": -143.2, "PBEsol": -169.2, "LDA": -335.8, "one-shot HSE06": -68.2}, "its_own_crystal's_part_of_that_meV_per_cation": {"r²SCAN+rVV10": 34.8, "r²SCAN": 50.0, "PBEsol": 52.3, "LDA": 40.1, "one-shot HSE06": 62.4}, "coverage": "13.11 × (H2O taken up) per nm²", "energy_of_the_change_from_the_bare_film_eV": {"for": "each (H2O taken up)", "r²SCAN+rVV10": -1.1, "r²SCAN": -0.964, "PBEsol": -0.984, "LDA": -1.357, "one-shot HSE06": -0.81, "methods_agree_on_the_sign": "yes"}}, "r²SCAN+rVV10_stress": {"about": "The film's stress beyond its crystal's, as the mean of its two faces. It's positive where a face would shrink, and x is along the cell's first axis.", "excess_stress_N_per_m": {"xx": -0.67, "yy": -0.13, "xy": -0.59}}, "r²SCAN+rVV10_polarisation": {"the_crystal's_bound_charge_by_formal_charges": "0.91 e on each face of the cell (32 μC/cm²), positive on the bottom", "cations'_mean_shift_against_the_anions_along_x_y_and_the_normal_A": {"in_the_crystal": [0.205, -0.115, -0.169], "in_the_film's_middle": [0.19, -0.086, -0.056]}, "about_that_shift": "The film's is the crystal's, plus the mean change in each middle cation's offset from the centre of the 8 anions that are its nearest in the unstrained crystal. ", "that_shift_in_the_middle_along_the_crystal's_as_percent_of_it": 70}, "levels_eV": {"the_top's_vacuum_over_the_bottom's": {"r²SCAN+rVV10": 2.27, "r²SCAN": 2.27, "PBEsol": 2.09, "LDA": 2.15}, "about_the_edges": "Against the vacuum beside each face. The film's own edges are its last filled and first empty levels, wherever in the film they lie. The crystal's edges are those of the bulk, placed by the mean potential at the middle layers' cations, so they leave out surface states and confinement.", "the_film's_own_edges": {"r²SCAN+rVV10": {"top": {"ionisation_energy": 6.75, "electron_affinity": 3.56}, "bottom": {"ionisation_energy": 4.48, "electron_affinity": 1.29}, "gap": 3.19}, "one-shot HSE06": {"top": {"ionisation_energy": 7.5, "electron_affinity": 3.08}, "bottom": {"ionisation_energy": 5.24, "electron_affinity": 0.81}, "gap": 4.42}}, "the_crystal's_edges": {"r²SCAN+rVV10": {"top": {"ionisation_energy": 7.41, "electron_affinity": 3.02}, "bottom": {"ionisation_energy": 5.14, "electron_affinity": 0.76}, "gap": 4.39}, "one-shot HSE06": {"top": {"ionisation_energy": 8.15, "electron_affinity": 2.55}, "bottom": {"ionisation_energy": 5.89, "electron_affinity": 0.28}, "gap": 5.6}}, "change_in_the_crystal's_ionisation_energy_from_the_bare_film_as_the_faces'_mean": {"r²SCAN+rVV10": -1.16, "one-shot HSE06": -1.17, "methods_agree_on_the_sign": "yes"}}, "r²SCAN+rVV10_structure": {"about": "Coordinations are Hoppe's effective ones, with their weighted bond lengths. An anion's charge is Bader's, with its hydrogens'. A face's anions are those down to 1.2 Å under its outer layer of cations.", "space_group_within_0.05_A": "P1", "its_cut_leaves_two_like_faces": false, "the_crystal": {"coordination": 6.8, "bond_A": 2.148, "bader_charge_e": 2.68, "anions": ["4 O on 3 cations at 2.12 Å, -1.33 e", "4 O on 4 cations at 2.19 Å, -1.35 e"]}, "layers_of_cations_from_the_top": {"coordination": [6.5, 6.5, 6.5, 6.5, 6.4], "bond_A": [2.145, 2.137, 2.138, 2.137, 2.135], "bader_charge_e": [2.69, 2.68, 2.68, 2.68, 2.69]}, "spacings_between_them_A": [2.966, 2.987, 2.989, 2.991], "their_changes_from_the_crystal's_percent": [0.0, 0.7, 0.8, 0.8], "each_face's_anions_and_any_foreign_ones_inside": {"top": ["1 O on 2 cations at 2.02 Å, -1.29 e", "4 O on 3 cations at 2.13 Å, -1.32 e", "2 O on 4 cations at 2.19 Å, -1.34 e", "1 OH on 1 cation at 2.16 Å, -0.68 e", "1 OH on 2 cations at 2.20 Å, -0.71 e", "3 OH2 on 0 cations, +0.00 e", "2 OH2 on 1 cation at 2.25 Å, -0.00 e"], "bottom": ["4 O on 3 cations at 2.12 Å, -1.32 e", "2 O on 4 cations at 2.20 Å, -1.35 e", "2 OH on 1 cation at 2.18 Å, -0.70 e", "1 OH on 2 cations at 2.18 Å, -0.71 e", "1 OH on 3 cations at 2.32 Å, -0.71 e", "2 OH2 on 0 cations, -0.02 e", "2 OH2 on 1 cation at 2.42 Å, -0.03 e"]}, "cell_A": [[7.175, 0.0, 0.0], [3.572, 6.378, 0.0], [0.0, 0.0, 34.8]], "fractional_positions": {"H": "0.6748 0.4932 0.7994; 0.5604 0.1034 0.7872; 0.4430 0.8714 0.7757; 0.5666 0.2690 0.7612; 0.5534 0.5447 0.7602; 0.8840 0.0206 0.7576; 0.1238 0.9814 0.7571; 0.3305 0.0725 0.7492; 0.8147 0.5814 0.7487; 0.2775 0.5985 0.7369; 0.8222 0.7615 0.7222; 0.3234 0.3237 0.7191; 0.0976 0.0481 0.2707; 0.7381 0.9190 0.2706; 0.8440 0.5107 0.2638; 0.6016 0.4515 0.2630; 0.0533 0.5304 0.2605; 0.5010 0.8050 0.2577; 0.2797 0.6050 0.2531; 0.7605 0.2251 0.2460; 0.4639 0.1873 0.2400; 0.2496 0.1924 0.2396; 0.0504 0.8915 0.2328; 0.0646 0.0420 0.2006", "O": "0.6503 0.1639 0.7806; 0.6318 0.5905 0.7783; 0.3325 0.0187 0.7750; 0.0205 0.9546 0.7429; 0.4209 0.4910 0.7301; 0.8983 0.6073 0.7289; 0.2650 0.2425 0.7064; 0.7309 0.9585 0.6949; 0.3148 0.8576 0.6873; 0.7997 0.3171 0.6871; 0.1403 0.6378 0.6693; 0.6724 0.6717 0.6522; 0.1305 0.1837 0.6426; 0.5102 0.2651 0.6415; 0.9303 0.9552 0.6191; 0.4067 0.6330 0.6085; 0.9824 0.5396 0.6047; 0.4722 0.9868 0.6032; 0.8062 0.3309 0.5834; 0.3296 0.3501 0.5662; 0.7865 0.8707 0.5581; 0.1829 0.9458 0.5558; 0.5924 0.6381 0.5315; 0.0627 0.3198 0.5222; 0.1324 0.6742 0.5197; 0.6426 0.2272 0.5190; 0.4644 0.0173 0.4981; 0.9888 0.0330 0.4803; 0.4430 0.5550 0.4717; 0.8436 0.6330 0.4702; 0.2510 0.3232 0.4460; 0.7207 0.0062 0.4368; 0.7933 0.3589 0.4336; 0.2996 0.9147 0.4331; 0.1238 0.7027 0.4131; 0.6476 0.7201 0.3950; 0.1024 0.2415 0.3858; 0.5067 0.3187 0.3845; 0.9044 0.0005 0.3593; 0.3692 0.7093 0.3514; 0.9591 0.6044 0.3477; 0.4517 0.0459 0.3472; 0.7752 0.3978 0.3293; 0.3101 0.4085 0.3126; 0.1322 0.0260 0.2979; 0.7645 0.9179 0.2978; 0.5735 0.6804 0.2736; 0.0011 0.4270 0.2661; 0.6293 0.3031 0.2613; 0.1315 0.6982 0.2591; 0.3994 0.1006 0.2338; 0.9878 0.0414 0.2231", "Zr": "0.9849 0.9934 0.6775; 0.4782 0.5339 0.6708; 0.9875 0.4677 0.6707; 0.4719 0.0084 0.6653; 0.6467 0.1679 0.5883; 0.6616 0.6705 0.5883; 0.1434 0.2115 0.5839; 0.1284 0.7058 0.5829; 0.3198 0.3589 0.5035; 0.3068 0.8511 0.5014; 0.8013 0.8983 0.4994; 0.7897 0.3867 0.4956; 0.9762 0.0412 0.4165; 0.9664 0.5375 0.4164; 0.4592 0.5843 0.4133; 0.4480 0.0749 0.4103; 0.6352 0.7286 0.3325; 0.6268 0.2236 0.3298; 0.1208 0.2812 0.3286; 0.1169 0.7494 0.3218"}}, "notes_on_the_results": {"doubts": ["By formal charges, the crystal's polarisation and any moved ions leave over 11 μC/cm² on each face. So its energy and stress include those of the field and the changed polarisation throughout it, and aren't its faces' own.", "Some of its molecules are on no cation, and can turn at little cost, so its levels and the vacuum's step are those of just one of many nearly tied arrangements."]}, "run_times": ["a crystal's r²SCAN+rVV10 relaxation in VASP, with steps from PET-MAD, 10 runs (12 to 24 atoms): 274 to 1,537 s each on 16 vCPUs (AMD EPYC, Intel Xeon).", "a search of the faces with the learned potential PET-MAD, 5 runs (60 to 96 atoms): 288 to 2,720 s each on 16 vCPUs (AMD EPYC, Intel Xeon).", "a film's r²SCAN+rVV10 relaxation in VASP, with steps from PET-MAD, 3 runs (60 atoms): 636 to 2,165 s each on 16 vCPUs (AMD EPYC).", "a film's r²SCAN+rVV10 relaxation in VASP, with steps from PET-MAD, 7 runs (96 atoms): 946 to 2,131 s each on 32 vCPUs (AMD EPYC, Intel Xeon).", "relaxations with the learned potential PET-MAD, 3 runs (60 to 96 atoms): 75 to 103 s each on 8 vCPUs (AMD EPYC, Intel Xeon).", "a film's single points in VASP, in r²SCAN+rVV10, r²SCAN, PBEsol and the LDA, with Bader's charges by critic2 (96 atoms): 972 s on 32 vCPUs (Intel Xeon).", "a film's one-shot HSE06 single point in VASP, after one in r²SCAN+rVV10 (96 atoms): 2,203 s on 32 vCPUs (Intel Xeon).", "a crystal's single points in VASP, in r²SCAN+rVV10, r²SCAN, PBEsol and the LDA, with Bader's charges by critic2 (12 atoms): 209 s on 8 vCPUs (Intel Xeon).", "a crystal's one-shot HSE06 single point in VASP, after one in r²SCAN+rVV10, 3 runs (12 atoms): 171 to 297 s each on 8 vCPUs (AMD EPYC).", "a crystal's single points in VASP, in r²SCAN+rVV10, r²SCAN, PBEsol and the LDA, with Bader's charges by critic2, 2 runs (12 atoms): 179 to 240 s each on 16 vCPUs (AMD EPYC).", "a film's single points in VASP, in r²SCAN+rVV10, r²SCAN, PBEsol and the LDA, with Bader's charges by critic2 (60 atoms): 2,123 s on 16 vCPUs (AMD EPYC).", "a film's one-shot HSE06 single point in VASP, after one in r²SCAN+rVV10 (60 atoms): 1,203 s on 16 vCPUs (AMD EPYC).", "a crystal's r²SCAN+rVV10 relaxation in VASP, with steps from PET-MAD, 2 runs (12 atoms): 330 to 446 s each on 8 vCPUs (Intel Xeon).", "a molecule's r²SCAN+rVV10 relaxation in VASP, and its single points in the other functionals (3 atoms): 457 s on 16 vCPUs (AMD EPYC)."]}